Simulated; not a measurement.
{"formula": "SrCO3", "space_group": "Pmmn", "property": "quasiparticle band gap", "method": {"name": "G₀W₀ from r²SCAN, without phonons or spin–orbit coupling, but for the values that name the coupling", "program": "dft", "known_error": "In our tests on 11 crystals to which it gave over 7 eV, G₀W₀ from r²SCAN missed the measured band gap by 0.45 eV on average and by up to 0.9, and was too wide in all five oxides and too narrow in three of four fluorides."}, "notes": ["For the gap with spin–orbit coupling, each band edge is moved as the coupling moves it in r²SCAN.", "Excitons absorb light below this gap: by some tens of meV in a covalent semiconductor, by up to several tenths of an eV in an oxide, and by 1 to 4 eV where molecular ions or separate groups, such as NO₂⁻ or VO₄³⁻, hold them.", "The DFT code gives the quasiparticle levels, and our own scripts extrapolate them in plane waves and k-points and interpolate them onto a denser mesh of k-points.", "Coordinates of k are in the reciprocal axes of the conventional cell."], "caution": "Some of these results are doubtful; see the notes after them.", "values": {"band_gap_eV": 8.1, "gap_type": "indirect", "valence_top_at": "zone-boundary point k = (0, 0, 0.5)", "conduction_bottom_at": "zone-boundary point k = (0.5, 0, 0)", "least_direct_gap_eV": 8.27, "least_direct_gap_at": "near k = (0.39, 0, 0.5)", "numerical_error_eV": 0.08, "quasiparticle_weight_at_valence_top": 0.8, "quasiparticle_weight_at_conduction_bottom": 0.84, "gap_between_the_same_states_in_r²SCAN_eV": 5.33, "gap_between_the_same_states_with_bare_exchange_eV": 16.1, "band_gap_with_spin_orbit_eV": 8.1, "least_direct_gap_with_spin_orbit_eV": 8.27}, "structure": {"origin_choice": 2, "cell": {"a": 5.014, "b": 5.212, "c": 4.449}, "sites": [["Sr", "2a", 0.25, 0.25, 0.1191], ["C", "2b", 0.25, 0.75, 0.4941], ["O", "2b", 0.25, 0.75, 0.2034], ["O", "4e", 0.25, 0.5356, 0.6361]], "relaxed_in": "r²SCAN", "starting_structure": "a calculated one from the Open Quantum Materials Database"}, "ground_state": {"method": "r²SCAN", "program": "dft", "energy_above_hull_meV_per_atom": 91, "band_gap_eV": 5.32, "magnetic_order": "none"}, "notes_on_the_results": {"notes": ["In r²SCAN the conduction-band bottom is at a point near k = (0.21, 0.3, 0), where G₀W₀'s band is too near its own bottom to tell which is lower.", "On 64 k-points, with the screening and the empty bands cut off at 100 eV, G₀W₀'s gap is an unconverged 7.67 eV. Extrapolating the mesh, from 32 and 64 points, changes that by 0.00 eV. Extrapolating the basis, by runs with harder PAW files and cutoffs of up to 400 eV on a coarser mesh, and by a remainder that is fitted to higher cutoffs in small cells, changes it by +0.43 eV. The numerical error is about ±0.08 eV, mostly from the basis.", "Leaving out phonons usually makes so wide a gap wider than the real one, but G₀W₀ itself can fall short here, and the two errors then partly cancel: against measured gaps with the phonons' narrowing removed, G₀W₀ from r²SCAN was 0.3 eV too narrow in MgO and 0.9 in LiF.", "Spin–orbit coupling changes r²SCAN's gap by under 0.02 eV.", "The remaining notes are on the crystal's structure and ground state.", "The crystal lies 91 meV per atom above another structure of this formula, a measured one (COD 9008198) in space group Pnma."]}, "run_times": {"this_property": ["G₀W₀@r²SCAN quasiparticle energies with their ground state, 5 runs (10 atoms): from 3 s (4 k-points, 296 bands, 100 eV screening cutoff) to 15 s (64 k-points, 296 bands, 100 eV screening cutoff) on 4 vCPUs (AMD EPYC), summing to 54 s.", "G₀W₀@r²SCAN quasiparticle energies with their ground state (10 atoms, 4 k-points, 2,144 bands, 400 eV screening cutoff): 30 s on 16 vCPUs (AMD EPYC).", "r²SCAN single point with band energies, 2 runs (10 atoms, 96 k-points): 5 s (bands at 3 k-points) and 6 s (bands at 18 k-points) on 4 vCPUs (AMD EPYC).", "r²SCAN+SOC single point with band energies (10 atoms, 96 k-points, with a search for the band edges over many further k-points): 6 s on 16 vCPUs (AMD EPYC).", "Together these used 14 vCPU-minutes."]}}